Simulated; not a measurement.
{"formula": "CoCu2Al3", "space_group": "P4/mmm", "property": "Bader charges", "method": {"name": "r²SCAN, with Bader's analysis of the density", "program": "our DFT code", "known_error": "In our tests on over 100 crystals, our DFT code's and VASP's mean charges of an element differed by 0.01 e in the median, and by about 0.3 e at most, in perchlorates, where our DFT code's match a calculation with all the electrons."}, "notes": ["Sites are numbered by element in the order of the structure's list, and are given only where an element's atoms differ by 0.05 e or more.", "A Bader charge is not an oxidation state: in a salt it's usually smaller, and in an alloy it also counts how the atoms share the space.", "Our own script averages the atoms' charges, and gives any maximum of the density on a bond between two like atoms of a non-metal or metalloid to those atoms.", "Electrons between the atoms, as in an electride, count as an atom's unless the density has a maximum there.", "The remaining notes are on the crystal's structure and ground state.", "r²SCAN puts the magnetic metals Cr, Fe and Co too low in energy beside many of their compounds, so one that has been made can seem unstable, most of all where that element is among its competing phases.", "r²SCAN can give a metal moments that are too large, or that the real one lacks, and can choose the wrong order."], "structure": {"cell": {"a": 2.915, "c": 8.758}, "sites": [["Co", "1a", 0, 0, 0], ["Cu", "2g", 0, 0, 0.3277], ["Al", "1d", 0.5, 0.5, 0.5], ["Al", "2h", 0.5, 0.5, 0.1538]], "relaxed_in": "r²SCAN", "starting_structure": "a calculated one from the Alexandria database"}, "values": {"mean_charges_e": {"Co": -2.22, "Cu": -1.42, "Al": 1.69}, "charges_of_unlike_sites_e": {"Al1": 1.43, "Al2": 1.81}, "mean_basin_volumes_Å3": {"Co": 18.9, "Cu": 17.5, "Al": 6.8}}, "ground_state": {"method": "r²SCAN", "program": "our DFT code", "energy_above_hull_meV_per_atom": 3, "magnetic_order": "ferromagnetic"}, "run_times": {"this_property": ["Our DFT code, r²SCAN single point with Bader charges (6 atoms, 1,152 k-points, spin-polarised): 55 s on 4 vCPUs (AMD EPYC)."]}}